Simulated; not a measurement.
{"material": "Ir(111) on Pd₂Si(0001) (Fe₂P structure)", "family": "metal films on silicides and a germanide", "design": {"metal": "Ir(111)", "substrate": "Pd2Si(0001)"}, "interface": "Ir(111) on Pd₂Si(0001) (Fe₂P structure)", "metal_structure": "fcc", "model": "A clean film on a clean face, at 0 K. It is strained to a common cell with at least six of its atoms to a layer, and never to a smaller one or a multiple of that, even where the two lattices match, so it usually meets the face at many different sites. The work of adhesion is the work to part them, or twice the metal's surface energy if that is less. The contact angle follows from it by the Young–Dupré equation.", "method": "r²SCAN+rVV10 with PAW at 450 eV, in the DFT code. The learned potential PET-MAD searched for the face's reconstruction and the film's placing, and DFT relaxed the lowest that it found, with the ceramic's lower half held and the film's outer layers rigid. There is no dipole correction. Each material's crystal and surface energy, and an insulator's band edges, were calculated once beforehand, and aren't among this design's timed runs.", "check_against_measurements": {"summary": "No measurement of wetting was found for these crystals, so the values are unchecked. On insulating oxides and halides, the same method's changes were 0.73 J/m² off, against 0.84 for predicting none.", "properties": {}}, "known_limit": "The work to part is the strained film's, while the metal's surface energy is the unstrained one. The contact angle, the cap on the work of adhesion and any interface energy therefore mix the two, and may be biased where the strain changes the film's area by over 5%, as it does in this cell. The size of that bias wasn't calculated.", "work_of_adhesion_J_per_m2": 3.65, "work_to_part_J_per_m2": 3.65, "work_to_part_before_sides_relax_J_per_m2": 4.1, "work_to_part_by_PET_MAD_J_per_m2": 3.05, "contact_angle_degrees": 75, "metal_surface_energy_J_per_m2": 2.91, "ceramic_surface_energy_mean_of_both_faces_J_per_m2": 1.91, "first_layer_above_highest_ceramic_atom_angstrom": 1.71, "first_layer_to_nearest_ceramic_atom": {"Ir–Pd": {"least_angstrom": 2.54, "mean_angstrom": 2.72}, "Ir–Si": {"least_angstrom": 2.3, "mean_angstrom": 3.01}}, "in_the_top_angstrom_of_a_cell_of_the_bare_face": "1 Si and 3 Pd", "area_angstrom2": 108.4, "film_principal_strains": [0.0318, 0.0318], "angle_as_laid_between_film_shortest_in_plane_bond_and_face_shortest_repeat_degrees": 30.0, "k_mesh": [3, 3, 1], "crystals": ["Pd₂Si is indexed in P-62m, with a = 6.460 Å, c = 3.479 Å, as DFT relaxed it. It started from the Crystallography Open Database's entry 9017376, which PET-MAD relaxed first."], "structure_relaxed_by_PET_MAD": {"cell_angstrom": [[0.0, -11.189, 0.0], [9.69, -5.595, 0.0], [0.0, 0.0, 28.49]], "elements": ["Pd", "Pd", "Pd", "Pd", "Pd", "Pd", "Pd", "Pd", "Pd", "Si", "Si", "Si", "Si", "Si", "Si", "Pd", "Pd", "Pd", "Pd", "Pd", "Pd", "Pd", "Pd", "Pd", "Si", "Si", "Si", "Pd", "Pd", "Pd", "Pd", "Pd", "Pd", "Pd", "Pd", "Pd", "Si", "Si", "Si", "Si", "Si", "Si", "Pd", "Pd", "Pd", "Pd", "Pd", "Pd", "Pd", "Pd", "Pd", "Si", "Si", "Si", "Pd", "Pd", "Pd", "Pd", "Pd", "Pd", "Pd", "Pd", "Pd", "Si", "Si", "Si", "Si", "Si", "Si", "Pd", "Pd", "Pd", "Pd", "Pd", "Pd", "Pd", "Pd", "Pd", "Si", "Si", "Si", "Ir", "Ir", "Ir", "Ir", "Ir", "Ir", "Ir", "Ir", "Ir", "Ir", "Ir", "Ir", "Ir", "Ir", "Ir", "Ir", "Ir", "Ir", "Ir", "Ir", "Ir", "Ir", "Ir", "Ir", "Ir", "Ir", "Ir", "Ir", "Ir", "Ir", "Ir", "Ir", "Ir", "Ir", "Ir", "Ir", "Ir", "Ir", "Ir", "Ir", "Ir", "Ir", "Ir", "Ir", "Ir", "Ir", "Ir", "Ir", "Ir", "Ir", "Ir", "Ir", "Ir", "Ir", "Ir", "Ir", "Ir", "Ir", "Ir", "Ir", "Ir", "Ir", "Ir", "Ir"], "positions_angstrom": [[4.684, -11.189, 5.5], [1.454, -5.594, 5.5], [7.914, -5.594, 5.5], [0.887, -9.653, 5.502], [7.347, -9.653, 5.502], [4.117, -4.058, 5.502], [4.117, -7.134, 5.5], [0.887, -1.539, 5.5], [7.347, -12.729, 5.5], [9.69, -13.056, 5.772], [6.46, -7.461, 5.772], [3.23, -1.866, 5.772], [3.228, -9.325, 5.774], [9.688, -9.325, 5.774], [6.458, -3.73, 5.774], [2.514, -11.192, 7.216], [8.974, -11.192, 7.216], [5.744, -5.597, 7.216], [1.972, -7.772, 7.216], [8.432, -7.772, 7.216], [5.202, -13.367, 7.216], [5.201, -9.013, 7.217], [1.971, -3.418, 7.217], [8.431, -14.608, 7.217], [6.459, -11.19, 7.144], [3.229, -5.596, 7.144], [9.689, -5.596, 7.144], [4.75, -11.19, 8.963], [1.52, -5.595, 8.963], [7.981, -5.595, 8.963], [0.855, -9.709, 8.963], [7.315, -9.709, 8.963], [4.085, -4.114, 8.963], [4.085, -7.076, 8.963], [0.855, -1.481, 8.963], [7.315, -12.67, 8.963], [0.0, -7.46, 8.963], [6.46, -7.46, 8.963], [3.23, -1.865, 8.963], [3.23, -9.325, 8.963], [0.0, -3.73, 8.963], [6.46, -3.73, 8.963], [2.598, -11.193, 10.708], [9.064, -11.158, 10.715], [5.723, -5.564, 10.765], [1.961, -7.742, 10.76], [8.394, -7.844, 10.711], [5.118, -13.428, 10.72], [5.15, -8.929, 10.792], [1.956, -3.394, 10.755], [8.434, -14.611, 10.659], [6.454, -11.182, 10.686], [3.204, -5.551, 10.784], [-0.005, 0.009, 10.69], [4.83, -11.218, 12.452], [1.493, -5.544, 12.619], [8.012, -5.631, 12.399], [0.869, -9.755, 12.4], [7.303, -9.799, 12.456], [4.04, -4.068, 12.628], [4.003, -6.934, 12.624], [0.822, -1.412, 12.407], [7.338, -12.719, 12.263], [0.011, -7.52, 12.515], [6.39, -7.425, 12.539], [3.258, -1.817, 12.587], [3.235, -9.244, 12.536], [9.637, -9.32, 12.543], [6.499, -3.771, 12.517], [2.692, -11.044, 14.119], [8.83, -11.539, 14.167], [5.918, -5.49, 14.155], [1.794, -7.872, 14.156], [8.224, -7.854, 14.115], [5.552, -13.409, 14.157], [5.168, -8.952, 14.096], [1.79, -3.154, 14.123], [8.462, -14.669, 14.124], [6.364, -11.03, 14.476], [3.105, -5.388, 14.6], [10.175, -6.432, 14.712], [9.512, -19.266, 16.446], [7.044, -17.818, 16.43], [4.659, -16.429, 16.456], [11.939, -20.678, 16.536], [9.373, -16.235, 16.373], [6.969, -15.03, 16.405], [4.572, -13.642, 16.524], [11.926, -17.875, 16.446], [9.529, -13.551, 16.404], [7.077, -12.258, 16.354], [4.598, -10.827, 16.294], [11.908, -15.01, 16.43], [9.525, -21.97, 16.523], [7.078, -20.587, 16.294], [4.621, -19.195, 16.48], [11.896, -23.44, 16.457], [10.301, -20.61, 18.664], [7.888, -19.206, 18.619], [5.452, -17.843, 18.636], [12.728, -22.044, 18.664], [10.278, -17.803, 18.617], [7.841, -16.422, 18.607], [5.439, -15.004, 18.644], [12.699, -19.228, 18.662], [10.3, -15.002, 18.606], [7.878, -13.644, 18.616], [5.45, -12.207, 18.593], [12.688, -16.435, 18.618], [10.276, -23.4, 18.645], [7.847, -22.012, 18.594], [5.456, -20.638, 18.583], [12.726, -24.834, 18.635], [11.096, -22.018, 20.776], [8.673, -20.619, 20.776], [6.251, -19.221, 20.776], [3.828, -17.822, 20.776], [11.096, -19.221, 20.776], [8.673, -17.822, 20.776], [6.251, -16.423, 20.776], [3.828, -15.025, 20.776], [11.096, -16.423, 20.776], [8.673, -15.025, 20.776], [6.251, -13.626, 20.776], [3.828, -12.227, 20.776], [11.096, -13.626, 20.776], [8.673, -12.227, 20.776], [6.251, -10.829, 20.776], [3.828, -9.43, 20.776], [9.481, -19.221, 22.99], [7.058, -17.822, 22.99], [4.635, -16.423, 22.99], [11.903, -20.619, 22.99], [9.481, -16.423, 22.99], [7.058, -15.025, 22.99], [4.635, -13.626, 22.99], [11.903, -17.822, 22.99], [9.481, -13.626, 22.99], [7.058, -12.227, 22.99], [4.635, -10.829, 22.99], [11.903, -15.025, 22.99], [9.481, -22.018, 22.99], [7.058, -20.619, 22.99], [4.635, -19.221, 22.99], [11.903, -23.417, 22.99]]}, "structure_relaxed_by_DFT": {"cell_angstrom": [[0.0, -11.189, 0.0], [9.69, -5.595, 0.0], [0.0, 0.0, 28.49]], "elements": ["Pd", "Pd", "Pd", "Pd", "Pd", "Pd", "Pd", "Pd", "Pd", "Si", "Si", "Si", "Si", "Si", "Si", "Pd", "Pd", "Pd", "Pd", "Pd", "Pd", "Pd", "Pd", "Pd", "Si", "Si", "Si", "Pd", "Pd", "Pd", "Pd", "Pd", "Pd", "Pd", "Pd", "Pd", "Si", "Si", "Si", "Si", "Si", "Si", "Pd", "Pd", "Pd", "Pd", "Pd", "Pd", "Pd", "Pd", "Pd", "Si", "Si", "Si", "Pd", "Pd", "Pd", "Pd", "Pd", "Pd", "Pd", "Pd", "Pd", "Si", "Si", "Si", "Si", "Si", "Si", "Pd", "Pd", "Pd", "Pd", "Pd", "Pd", "Pd", "Pd", "Pd", "Si", "Si", "Si", "Ir", "Ir", "Ir", "Ir", "Ir", "Ir", "Ir", "Ir", "Ir", "Ir", "Ir", "Ir", "Ir", "Ir", "Ir", "Ir", "Ir", "Ir", "Ir", "Ir", "Ir", "Ir", "Ir", "Ir", "Ir", "Ir", "Ir", "Ir", "Ir", "Ir", "Ir", "Ir", "Ir", "Ir", "Ir", "Ir", "Ir", "Ir", "Ir", "Ir", "Ir", "Ir", "Ir", "Ir", "Ir", "Ir", "Ir", "Ir", "Ir", "Ir", "Ir", "Ir", "Ir", "Ir", "Ir", "Ir", "Ir", "Ir", "Ir", "Ir", "Ir", "Ir", "Ir", "Ir"], "positions_angstrom": [[4.684, -11.189, 5.5], [1.454, -5.594, 5.5], [7.914, -5.594, 5.5], [0.887, -9.653, 5.502], [7.347, -9.653, 5.502], [4.117, -4.058, 5.502], [4.117, -7.134, 5.5], [0.887, -1.539, 5.5], [7.347, -12.729, 5.5], [9.69, -13.056, 5.772], [6.46, -7.461, 5.772], [3.23, -1.866, 5.772], [3.228, -9.325, 5.774], [9.688, -9.325, 5.774], [6.458, -3.73, 5.774], [2.514, -11.192, 7.216], [8.974, -11.192, 7.216], [5.744, -5.597, 7.216], [1.972, -7.772, 7.216], [8.432, -7.772, 7.216], [5.202, -13.367, 7.216], [5.201, -9.013, 7.217], [1.971, -3.418, 7.217], [8.431, -14.608, 7.217], [6.459, -11.19, 7.144], [3.229, -5.596, 7.144], [9.689, -5.596, 7.144], [4.75, -11.19, 8.963], [1.52, -5.595, 8.963], [7.981, -5.595, 8.963], [0.855, -9.709, 8.963], [7.315, -9.709, 8.963], [4.085, -4.114, 8.963], [4.085, -7.076, 8.963], [0.855, -1.481, 8.963], [7.315, -12.67, 8.963], [0.0, -7.46, 8.963], [6.46, -7.46, 8.963], [3.23, -1.865, 8.963], [3.23, -9.325, 8.963], [0.0, -3.73, 8.963], [6.46, -3.73, 8.963], [2.582, -11.157, 10.688], [9.058, -11.179, 10.69], [5.74, -5.588, 10.753], [1.971, -7.768, 10.752], [8.372, -7.818, 10.69], [5.144, -13.432, 10.692], [5.156, -8.922, 10.767], [1.963, -3.403, 10.717], [8.433, -14.609, 10.659], [6.456, -11.183, 10.666], [3.219, -5.578, 10.756], [-0.016, 0.026, 10.677], [4.831, -11.218, 12.407], [1.512, -5.551, 12.553], [8.031, -5.622, 12.415], [0.85, -9.768, 12.415], [7.306, -9.8, 12.41], [4.046, -4.089, 12.554], [4.013, -6.956, 12.597], [0.826, -1.432, 12.337], [7.334, -12.711, 12.249], [0.013, -7.517, 12.444], [6.409, -7.434, 12.508], [3.262, -1.833, 12.438], [3.23, -9.267, 12.514], [9.649, -9.335, 12.444], [6.497, -3.771, 12.455], [2.687, -11.119, 14.041], [8.873, -11.498, 14.083], [5.898, -5.497, 14.09], [1.803, -7.858, 14.09], [8.281, -7.888, 14.042], [5.499, -13.421, 14.077], [5.182, -8.966, 14.034], [1.824, -3.164, 14.038], [8.439, -14.625, 14.062], [6.38, -11.046, 14.391], [3.117, -5.405, 14.52], [10.184, -6.453, 14.638], [9.503, -19.274, 16.38], [7.041, -17.814, 16.336], [4.65, -16.423, 16.382], [11.932, -20.672, 16.447], [9.387, -16.261, 16.298], [6.976, -15.032, 16.328], [4.572, -13.648, 16.431], [11.937, -17.868, 16.381], [9.528, -13.558, 16.327], [7.075, -12.258, 16.277], [4.604, -10.821, 16.24], [11.904, -15.006, 16.335], [9.53, -21.974, 16.431], [7.065, -20.588, 16.243], [4.621, -19.196, 16.38], [11.895, -23.429, 16.382], [10.301, -20.601, 18.549], [7.872, -19.218, 18.5], [5.457, -17.836, 18.517], [12.725, -22.043, 18.56], [10.273, -17.796, 18.518], [7.849, -16.428, 18.493], [5.432, -15.0, 18.533], [12.688, -19.222, 18.548], [10.3, -15.012, 18.494], [7.875, -13.643, 18.501], [5.454, -12.219, 18.494], [12.705, -16.427, 18.5], [10.272, -23.396, 18.533], [7.852, -22.024, 18.494], [5.447, -20.627, 18.477], [12.716, -24.834, 18.516], [11.095, -22.016, 20.656], [8.672, -20.617, 20.656], [6.25, -19.219, 20.656], [3.827, -17.82, 20.656], [11.095, -19.219, 20.656], [8.672, -17.82, 20.656], [6.25, -16.421, 20.656], [3.827, -15.023, 20.656], [11.095, -16.421, 20.656], [8.672, -15.023, 20.656], [6.25, -13.624, 20.656], [3.827, -12.225, 20.656], [11.095, -13.624, 20.656], [8.672, -12.225, 20.656], [6.25, -10.827, 20.656], [3.827, -9.428, 20.656], [9.48, -19.219, 22.87], [7.057, -17.82, 22.87], [4.634, -16.421, 22.87], [11.902, -20.617, 22.87], [9.48, -16.421, 22.87], [7.057, -15.023, 22.87], [4.634, -13.624, 22.87], [11.902, -17.82, 22.87], [9.48, -13.624, 22.87], [7.057, -12.225, 22.87], [4.634, -10.827, 22.87], [11.902, -15.023, 22.87], [9.48, -22.016, 22.87], [7.057, -20.617, 22.87], [4.634, -19.219, 22.87], [11.902, -23.415, 22.87]]}, "notes_on_the_results": {"warnings": ["The ceramic's highest atom, from which the height is taken, is one Si that stands 0.47 Å higher than the top of the bare face. It needn't have risen alone."]}, "run_times": ["search of a film's placings with PET-MAD (145 atoms): 120 s on 16 vCPUs (AMD EPYC).", "r²SCAN+rVV10 relaxation of a slab, 5 runs (64 to 145 atoms): 67 to 1,277 s each on 16 vCPUs (AMD EPYC)."]}